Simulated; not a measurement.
{"formula": "HfTi5", "space_group": "P-62m", "property": "Bader charges", "method": {"name": "r²SCAN, with Bader's analysis of an all-electron density by linearised augmented plane waves (LAPW), on the structure that was relaxed by PAW", "program": "The DFT code, after a first analysis in the DFT code", "known_error": "LAPW is used since a first analysis by PAW showed a very flat density between the atoms. There a small change of the density can create, remove or multiply the electrons outside the atoms, and the DFT code warns that even a small error or strain can change an atom's charge by over 1 e. We give no figure for LAPW's own error, and these values are for one functional, one volume and one k-mesh, and for its default basis. A larger basis can still change or remove a faint maximum."}, "notes": ["A Bader charge is not an oxidation state: in a salt it's usually smaller, and in an alloy it also counts how the atoms share the space.", "Our own script averages the atoms' charges, and gives any maximum of the density on a bond between two like atoms of a non-metal or metalloid to those atoms.", "Electrons between the atoms, as in an electride, count as an atom's unless the density has a maximum there.", "The values leave out spin–orbit coupling."], "structure": {"cell": {"a": 5.18, "c": 4.69}, "sites": [["Hf", "1a", 0, 0, 0], ["Ti", "2c", "1/3", "2/3", 0], ["Ti", "3g", 0.3491, 0, 0.5]], "relaxed_in": "r²SCAN", "starting_structure": "a calculated one from the Open Quantum Materials Database"}, "values": {"mean_charges_e": {"Hf": -0.97, "Ti": 0.26}, "mean_basin_volumes_Å3": {"Hf": 26.4, "Ti": 16.2}, "electrons_outside_the_atoms_per_formula_unit": 0.31}, "ground_state": {"method": "r²SCAN", "program": "dft", "energy_above_hull_meV_per_atom": 39, "magnetic_order": "none"}, "notes_on_the_results": {"notes": ["The density has maxima away from the nuclei, whose 0.31 electrons per formula unit belong to no atom.", "Those maxima are faint: on the way to a nearby nucleus the density falls by at most 0.032%. The charges of a formula unit's atoms add up to the electrons outside the atoms, and so depend on them too.", "A run by PAW on the same build, with a cutoff of 700 eV, has 0.29 electrons per formula unit outside the atoms, and the same charges within 0.01 e."]}, "run_times": {"this_property": ["r²SCAN single point with Bader charges (6 atoms, 1,100 k-points): 50 s on 4 vCPUs (AMD EPYC).", "r²SCAN all-electron LAPW single point with Bader charges (6 atoms, 1,100 k-points): 1.7 min on 4 vCPUs (Intel Xeon).", "r²SCAN single point with Bader charges (6 atoms, 1,100 k-points, 700 eV cutoff): 23 s on 4 vCPUs (Intel Xeon).", "Together these used 12 vCPU-minutes."]}}